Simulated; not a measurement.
{"formula": "NiCrTe2", "space_group": "P2_1/c", "property": "plasma frequency and Fermi velocity", "method": {"name": "r²SCAN+rVV10", "program": "The DFT code and BoltzTraP2 26.3.1", "known_error": "In our tests on 28 metals, its plasma frequencies missed the measured ones by 13% in the median and were mostly too high, most of all in the magnets Fe and FeSn, at 1.7 and 2.6 times the measured."}, "notes": ["BoltzTraP2 interpolated the bands from 462 irreducible k-points. The sums over the Fermi surface are at 300 K, without spin–orbit coupling. The plasma frequency is Drude's, unscreened. All electrons are taken to have one mean free path λ, which isn't calculated. Correlations that make electrons heavier are left out.", "These are the figures of the magnetic order that is given, and can change much with that order.", "The remaining notes are on the crystal's structure and ground state.", "r²SCAN+rVV10 can give a metal moments that are too large, or that the real one lacks, and can choose the wrong order."], "caution": "Some of these results are doubtful; see the notes after them.", "structure": {"cell": {"a": 8.124, "b": 6.195, "c": 7.882, "beta": 116.54}, "sites": [["Ni", "4e", 0.1138, 0.1508, 0.0584], ["Cr", "4e", 0.0306, 0.5288, 0.8159], ["Te", "4e", 0.2177, 0.7586, 0.1468], ["Te", "4e", 0.3062, 0.236, 0.8945]], "relaxed_in": "r²SCAN+rVV10", "starting_structure": "a calculated one from the Alexandria database"}, "values": {"plasma_frequency_eV": 0.79, "rms_fermi_velocity_1e5_m_per_s": 1.56, "resistivity_times_mean_free_path_1e-16_ohm_m2": 139, "lowest_plasma_frequency_eV": 0.62, "highest_plasma_frequency_eV": 0.96, "resistivity_times_mean_free_path_along_best_axis_1e-16_ohm_m2": 99.7, "resistivity_times_mean_free_path_along_worst_axis_1e-16_ohm_m2": 185}, "ground_state": {"method": "r²SCAN+rVV10", "program": "dft", "energy_above_hull_meV_per_atom": 74, "magnetic_order": "antiferromagnetic"}, "notes_on_the_results": {"notes": ["The plasma frequency is 0.96 eV at 7° from c, 0.76 at 7° from the normal to the bc plane and 0.62 along b, with a root mean square of 0.79. On their own k-mesh, these sums have 0.22 states per eV and atom at the Fermi level.", "The resistivity times λ is 99.7 × 10⁻¹⁶ Ω m² at 10° from c, 161 at 10° from the normal to the bc plane and 185 along b, with a harmonic mean of 139.", "In this method it has few carriers, whose number rests on a slight overlap of the bands, so these figures are only rough.", "The remaining notes are on the crystal's structure and ground state.", "Against the structure on which the magnetic orders were first compared, the lowest one's relaxation strains the crystal by up to 3.1% and shifts atoms by up to 0.09 Å."]}, "run_times": {"this_property": ["r²SCAN+rVV10 single point with band energies, 6 runs (16 atoms, 256 k-points, spin-polarised): from 75 s (bands at 75 k-points) to 3.5 min (bands at 320 k-points) on 16 vCPUs, summing to 14 min.", "BoltzTraP2, band interpolation and Boltzmann transport, 3 runs (16 atoms): from 3 s (14 bands, 75 irreducible k-points) to 4 s (16 bands, 462 irreducible k-points) on 4 vCPUs (Intel Xeon), summing to 10 s.", "Together these used 3.7 vCPU-hours."]}}